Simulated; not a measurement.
{"material": "amorphous Zn₀.₇Al₀.₃O₁.₁₅ on GaN", "family": "amorphous insulators on GaN and silicon carbide", "design": {"channel": "GaN", "host": "Zn", "guest": "Al", "share": 0.3, "nitrogen": 0}, "what": "one cell of amorphous Zn₀.₇Al₀.₃O₁.₁₅", "formula": "Al18Zn42O69", "method": "Quenched from the melt with the learned potential PET-MAD, which also gave the vibrations, and relaxed with its cell in r²SCAN (our DFT code). The gap with vibrations is from one snapshot, so its difference from the gap at rest is noisy. A gap is at Γ. It passes over one filled level for every 20 anions, and up to as many empty ones that are spread over fewer than ten atoms. The optical permittivity is from r²SCAN in VASP.", "check_against_measurements": {"summary": "Barriers for holes were compared with 18 photoemission values from three groups, mostly of simple oxides on GaN. A change of insulator within one group's values was 0.63 eV off, against 1.03 eV for predicting no change, but among the metal oxides alone it was hardly better than predicting no change. Barriers for electrons failed the same check (1.6 eV off, no better than no change), and oxynitrides, the interface's own dipole and the other properties are unchecked.", "properties": {"barrier for holes": {"bar": "missed, with an error in a change of 0.63 eV, where 0.5 was allowed and predicting no change gives 1.03", "least_change_taken_as_resolved": "0.65 eV"}}, "failed": {"barrier for electrons": "an error in a change of 1.63 eV, against a bar of 0.50 and 1.60 for predicting no change"}}, "known_limit": "Against 12 measured cases on GaN and SiC, ten of this method's conduction edges were within about 0.8 eV, as often high as low. MgO's was about 3 eV too low, and that of an oxide of Al and Ti 1.5 eV too high. So a change in the barrier for electrons between insulators was no better than predicting none.", "caveats": ["By our own rule, a cell is partly crystallised if its cations' strongest Bragg peak is over half a perfect crystal's. Glassy ones have 0.15 to 0.4 of it, and some lie between.", "The hybrid's gaps of these glasses can miss those of real films by about 2 eV either way. Silica's is 9.9 eV against a measured 8.9 (Afanas'ev and Stesmans, 2000), and MgO's barriers on GaN are 2.3 eV for holes and 0.1 for electrons, against a measured 1.2 and 2.8 (Supardan and colleagues, 2019)."], "quench_ps": 15.3, "partly_crystallised": false, "density_g_cm3": 4.139, "optical_permittivity_zz": 3.1, "gap_ev": {"r2scan": 2.266, "hse06": 3.526, "dielectric_dependent_pbe0": 4.983, "dielectric_dependent_pbe0_with_vibrations": 4.811}, "cations": {"Al": {"anions_around": 4.0, "median_bond_angstrom": 1.758}, "Zn": {"anions_around": 3.881, "median_bond_angstrom": 1.97}}, "largest_force_left_ev_angstrom": 0.023, "structure_from_learned_potential": {"lattice_angstrom": [[12.053, 0.0, 0.0], [0.0, 12.053, 0.0], [0.0, 0.0, 12.053]], "sites_fractional": [["Zn", 0.8531, 0.3963, 0.0026], ["O", 0.1844, 0.9862, 0.1947], ["O", 0.565, 0.6792, 0.0887], ["O", 0.9696, 0.5928, 0.765], ["Al", 0.923, 0.0156, 0.3344], ["O", 0.2387, 0.3783, 0.4809], ["O", 0.6706, 0.1442, 0.7911], ["Zn", 0.5311, 0.8097, 0.1785], ["O", 0.0643, 0.2458, 0.5659], ["Al", 0.5724, 0.0161, 0.5807], ["Zn", 0.4364, 0.6115, 0.5867], ["Zn", 0.1983, 0.5283, 0.4276], ["Zn", 0.5628, 0.8042, 0.5822], ["Zn", 0.3861, 0.3619, 0.5263], ["Al", 0.3455, 0.6407, 0.317], ["Al", 0.174, 0.9869, 0.3441], ["O", 0.903, 0.5118, 0.3312], ["O", 0.9524, 0.0686, 0.2017], ["Al", 0.7668, 0.4049, 0.6329], ["Zn", 0.8118, 0.167, 0.5336], ["O", 0.3143, 0.5696, 0.0477], ["O", 0.4616, 0.053, 0.665], ["O", 0.279, 0.3023, 0.9493], ["O", 0.8483, 0.315, 0.1545], ["Al", 0.0686, 0.0407, 0.1203], ["Zn", 0.0272, 0.8467, 0.5005], ["O", 0.6546, 0.1017, 0.4938], ["Zn", 0.0288, 0.1164, 0.6677], ["O", 0.5753, 0.9532, 0.2356], ["O", 0.1679, 0.1283, 0.3777], ["O", 0.8575, 0.3583, 0.7351], ["Al", 0.1142, 0.8708, 0.7092], ["O", 0.4973, 0.2794, 0.6104], ["O", 0.5377, 0.9197, 0.4704], ["Zn", 0.6404, 0.5894, 0.7682], ["Zn", 0.4174, 0.884, 0.3779], ["O", 0.6027, 0.1933, 0.2041], ["O", 0.7102, 0.6782, 0.4035], ["O", 0.7439, 0.0523, 0.0792], ["O", 0.0362, 0.8212, 0.8191], ["Al", 0.0512, 0.8171, 0.9633], ["Zn", 0.274, 0.7818, 0.5268], ["O", 0.027, 0.5918, 0.14], ["O", 0.6451, 0.4607, 0.2474], ["O", 0.2023, 0.6114, 0.2849], ["O", 0.745, 0.3103, 0.5256], ["Zn", 0.1768, 0.6229, 0.1075], ["O", 0.5635, 0.5125, 0.4764], ["Zn", 0.2715, 0.1756, 0.0473], ["O", 0.4092, 0.764, 0.2766], ["O", 0.6442, 0.4434, 0.7015], ["O", 0.1331, 0.4105, 0.7194], ["Zn", 0.981, 0.4388, 0.796], ["O", 0.4977, 0.389, 0.0716], ["Zn", 0.5194, 0.1777, 0.7469], ["O", 0.8945, 0.1512, 0.94], ["Zn", 0.6815, 0.6247, 0.9853], ["Zn", 0.9221, 0.5636, 0.4829], ["O", 0.0634, 0.3141, 0.3341], ["O", 0.8131, 0.5487, 0.0315], ["Zn", 0.2576, 0.8836, 0.0983], ["Zn", 0.6652, 0.0716, 0.9298], ["Zn", 0.2052, 0.264, 0.2864], ["O", 0.9967, 0.3557, 0.9342], ["O", 0.7233, 0.7066, 0.8433], ["O", 0.1057, 0.1674, 0.8159], ["Zn", 0.2025, 0.3326, 0.8261], ["Zn", 0.9388, 0.3763, 0.2647], ["O", 0.8075, 0.9336, 0.3578], ["O", 0.071, 0.5109, 0.5325], ["Zn", 0.5999, 0.2595, 0.4835], ["Zn", 0.4629, 0.2598, 0.2268], ["O", 0.6022, 0.6621, 0.6269], ["Zn", 0.6592, 0.9799, 0.3728], ["O", 0.2371, 0.9324, 0.7556], ["Zn", 0.8715, 0.9831, 0.9724], ["Zn", 0.8116, 0.2255, 0.8076], ["O", 0.4019, 0.4751, 0.6561], ["Al", 0.0274, 0.2128, 0.9367], ["Zn", 0.3408, 0.4142, 0.0367], ["Al", 0.0507, 0.2019, 0.4281], ["O", 0.5716, 0.5313, 0.9055], ["O", 0.4875, 0.3223, 0.3786], ["O", 0.8686, 0.1226, 0.6779], ["O", 0.4314, 0.5303, 0.2764], ["Zn", 0.8529, 0.1643, 0.1117], ["O", 0.1694, 0.7711, 0.0332], ["O", 0.408, 0.844, 0.0587], ["Al", 0.5094, 0.3929, 0.7056], ["Zn", 0.5275, 0.5322, 0.142], ["O", 0.4995, 0.319, 0.8324], ["Al", 0.6743, 0.5967, 0.5161], ["Zn", 0.3924, 0.9126, 0.7191], ["O", 0.1051, 0.1645, 0.053], ["O", 0.4041, 0.7823, 0.6215], ["Zn", 0.7723, 0.0104, 0.7248], ["Zn", 0.7585, 0.5739, 0.2787], ["O", 0.4898, 0.8912, 0.8494], ["Zn", 0.412, 0.6866, 0.0203], ["O", 0.3151, 0.2601, 0.1798], ["O", 0.1368, 0.7593, 0.6109], ["O", 0.9664, 0.7154, 0.426], ["O", 0.7603, 0.9426, 0.8708], ["O", 0.8288, 0.7013, 0.2056], ["O", 0.2672, 0.9052, 0.4181], ["O", 0.3059, 0.0305, 0.9745], ["O", 0.3243, 0.6348, 0.4642], ["Al", 0.9012, 0.6476, 0.0923], ["Al", 0.1261, 0.3773, 0.5786], ["Al", 0.5729, 0.3877, 0.9402], ["O", 0.0424, 0.9604, 0.6194], ["Zn", 0.6406, 0.8438, 0.8199], ["O", 0.6551, 0.9198, 0.6594], ["O", 0.0234, 0.9527, 0.0133], ["Zn", 0.2075, 0.0516, 0.8506], ["O", 0.7958, 0.5348, 0.5703], ["O", 0.5318, 0.0495, 0.0217], ["O", 0.7007, 0.3313, 0.9828], ["O", 0.0401, 0.9348, 0.367], ["O", 0.9226, 0.1333, 0.4209], ["Al", 0.5355, 0.4583, 0.3493], ["Al", 0.4357, 0.9565, 0.9669], ["O", 0.9278, 0.7458, 0.9899], ["Zn", 0.0728, 0.6214, 0.6559], ["Al", 0.6121, 0.061, 0.1438], ["Zn", 0.0219, 0.632, 0.2941], ["Zn", 0.888, 0.7055, 0.8371], ["Zn", 0.6811, 0.3278, 0.149], ["Zn", 0.827, 0.7762, 0.3496]]}, "structure_after_r2scan": {"lattice_angstrom": [[11.997, 0.257, 0.081], [0.257, 11.999, -0.263], [0.081, -0.263, 12.095]], "sites_fractional": [["Zn", 0.8585, 0.4007, 0.0058], ["O", 0.1801, 0.9767, 0.1929], ["O", 0.5728, 0.6782, 0.1052], ["O", 0.9744, 0.5884, 0.7775], ["Al", 0.9148, 0.0132, 0.3299], ["O", 0.2401, 0.3619, 0.4725], ["O", 0.6639, 0.1508, 0.7943], ["Zn", 0.5147, 0.8144, 0.1869], ["O", 0.0613, 0.2404, 0.5669], ["Al", 0.5705, 0.0205, 0.5837], ["Zn", 0.4443, 0.6306, 0.581], ["Zn", 0.1961, 0.5195, 0.4262], ["Zn", 0.6258, 0.8089, 0.545], ["Zn", 0.3884, 0.3757, 0.5236], ["Al", 0.3413, 0.6366, 0.3197], ["Al", 0.1674, 0.9747, 0.3417], ["O", 0.9065, 0.5113, 0.3221], ["O", 0.9471, 0.069, 0.2013], ["Al", 0.7699, 0.4088, 0.6383], ["Zn", 0.808, 0.1643, 0.5405], ["O", 0.3301, 0.5699, 0.047], ["O", 0.4588, 0.0571, 0.6727], ["O", 0.2796, 0.2933, 0.9539], ["O", 0.8414, 0.3174, 0.1503], ["Al", 0.0676, 0.0403, 0.121], ["Zn", 0.0245, 0.8477, 0.4977], ["O", 0.6519, 0.1055, 0.4997], ["Zn", 0.0286, 0.1177, 0.6695], ["O", 0.5735, 0.9583, 0.2277], ["O", 0.1628, 0.1167, 0.3823], ["O", 0.8546, 0.3623, 0.7431], ["Al", 0.1069, 0.8664, 0.7112], ["O", 0.4942, 0.2863, 0.614], ["O", 0.54, 0.9273, 0.4692], ["Zn", 0.6345, 0.6028, 0.7725], ["Zn", 0.4079, 0.8617, 0.4226], ["O", 0.6017, 0.1955, 0.1917], ["O", 0.7151, 0.7114, 0.445], ["O", 0.7441, 0.0504, 0.0696], ["O", 0.0259, 0.8202, 0.8189], ["Al", 0.0493, 0.8157, 0.9616], ["Zn", 0.2532, 0.7666, 0.527], ["O", 0.0343, 0.6021, 0.1346], ["O", 0.6488, 0.4618, 0.2446], ["O", 0.201, 0.603, 0.2847], ["O", 0.7468, 0.3138, 0.5297], ["Zn", 0.1855, 0.6235, 0.0984], ["O", 0.5732, 0.5297, 0.4723], ["Zn", 0.2684, 0.1759, 0.0599], ["O", 0.4095, 0.7586, 0.2928], ["O", 0.6421, 0.4536, 0.7039], ["O", 0.1413, 0.398, 0.7189], ["Zn", 0.985, 0.4327, 0.7969], ["O", 0.5072, 0.3959, 0.064], ["Zn", 0.5123, 0.1895, 0.7494], ["O", 0.8924, 0.1544, 0.9402], ["Zn", 0.6865, 0.6389, 0.9929], ["Zn", 0.9241, 0.5606, 0.4758], ["O", 0.0575, 0.3073, 0.343], ["O", 0.8141, 0.5537, 0.0473], ["Zn", 0.2592, 0.8786, 0.0867], ["Zn", 0.6611, 0.0663, 0.9215], ["Zn", 0.2157, 0.26, 0.3212], ["O", 0.0021, 0.3546, 0.9355], ["O", 0.7245, 0.7092, 0.8518], ["O", 0.1083, 0.1621, 0.8182], ["Zn", 0.1982, 0.3158, 0.8302], ["Zn", 0.9365, 0.3627, 0.2654], ["O", 0.7998, 0.9362, 0.3538], ["O", 0.0714, 0.5021, 0.5343], ["Zn", 0.6029, 0.2637, 0.4899], ["Zn", 0.4613, 0.2539, 0.2407], ["O", 0.6027, 0.6786, 0.6372], ["Zn", 0.6488, 0.9877, 0.3655], ["O", 0.2336, 0.9202, 0.755], ["Zn", 0.8722, 0.9839, 0.9646], ["Zn", 0.7983, 0.2381, 0.8203], ["O", 0.4058, 0.4939, 0.6458], ["Al", 0.0259, 0.2093, 0.9396], ["Zn", 0.3496, 0.4138, 0.018], ["Al", 0.0421, 0.1943, 0.4292], ["O", 0.5583, 0.556, 0.9102], ["O", 0.4962, 0.3296, 0.3851], ["O", 0.868, 0.1303, 0.6829], ["O", 0.4307, 0.5223, 0.2804], ["Zn", 0.8479, 0.1628, 0.1098], ["O", 0.1709, 0.7664, 0.0217], ["O", 0.4123, 0.8322, 0.0495], ["Al", 0.5063, 0.4066, 0.7029], ["Zn", 0.5198, 0.5378, 0.1479], ["O", 0.4927, 0.3422, 0.8308], ["Al", 0.6813, 0.6024, 0.5285], ["Zn", 0.3925, 0.9084, 0.7067], ["O", 0.1022, 0.1623, 0.0553], ["O", 0.4013, 0.7947, 0.5856], ["Zn", 0.7795, 0.0158, 0.7216], ["Zn", 0.7705, 0.5595, 0.2434], ["O", 0.4868, 0.8804, 0.8376], ["Zn", 0.4402, 0.6711, 0.9974], ["O", 0.3148, 0.2423, 0.1999], ["O", 0.125, 0.7485, 0.6161], ["O", 0.9695, 0.7114, 0.4262], ["O", 0.7657, 0.9403, 0.8584], ["O", 0.8256, 0.7033, 0.2122], ["O", 0.249, 0.8889, 0.4221], ["O", 0.3049, 0.0231, 0.9788], ["O", 0.3169, 0.6218, 0.4643], ["Al", 0.9053, 0.6572, 0.0953], ["Al", 0.1276, 0.3677, 0.577], ["Al", 0.5754, 0.4068, 0.9326], ["O", 0.038, 0.9574, 0.6223], ["Zn", 0.6431, 0.8462, 0.8037], ["O", 0.6643, 0.9264, 0.6538], ["O", 0.0253, 0.9557, 0.0084], ["Zn", 0.208, 0.0414, 0.8568], ["O", 0.8032, 0.5342, 0.5742], ["O", 0.5322, 0.0383, 0.0138], ["O", 0.7077, 0.3472, 0.9636], ["O", 0.0315, 0.9282, 0.3612], ["O", 0.9146, 0.1311, 0.421], ["Al", 0.5438, 0.4623, 0.3505], ["Al", 0.4364, 0.9451, 0.9618], ["O", 0.9241, 0.7533, 0.995], ["Zn", 0.0689, 0.6129, 0.6618], ["Al", 0.6112, 0.0573, 0.1349], ["Zn", 0.0309, 0.629, 0.2919], ["Zn", 0.8874, 0.7119, 0.8388], ["Zn", 0.6704, 0.3281, 0.1323], ["Zn", 0.8282, 0.7769, 0.3557]]}, "run_times": ["r²SCAN and HSE06 on the channel's crystal in our DFT code (4 atoms): 11 s on 16 vCPUs (Intel Xeon).", "melt, quench and vibrations of the glass with PET-MAD, 6 runs (129 atoms): 1,602 to 2,040 s each on 4 vCPUs (AMD EPYC, Intel Xeon).", "r²SCAN relaxation of the glass in our DFT code, 6 runs (129 atoms): 251 to 1,633 s each on 16 vCPUs (Intel Xeon).", "levels of the glass in our DFT code, once with HSE06 and twice with dielectric-dependent PBE0, 6 runs (129 atoms): 436 to 1,385 s each on 16 vCPUs (Intel Xeon).", "melt and quench of the insulator on the channel with PET-MAD, 10 runs (319 atoms): 819 to 1,285 s each on 16 vCPUs (AMD EPYC, Intel Xeon).", "r²SCAN relaxation of the stack in our DFT code, 10 runs (409 atoms): 409 to 1,229 s each on 16 vCPUs (Intel Xeon)."]}